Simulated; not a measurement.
{"formula": "Rb3NaCe3Se8", "space_group": "R-3m", "property": "electric field gradients and quadrupole couplings", "method": {"name": "r²SCAN+rVV10", "program": "dft", "known_error": "In our tests on 74 crystals, 83 quadrupole couplings of various elements lay typically 10% from the measured ones, and within 25% four times in five, though small ones can be far off."}, "notes": ["The gradients are for atoms at rest. Vzz is the tensor's principal value of largest size. A coupling is the size of eQVzz/h, for the isotope's tabulated quadrupole moment Q (Stone, IAEA, INDC(NDS)-0833, 2021). A site's number counts its element's sites in the structure's order.", "Spin–orbit coupling is left out, which can move the gradients at and beside Ce. In our tests it moved some heavy elements' by next to nothing, and Bi's in Bi₂Se₃ by over half.", "The remaining notes are on the crystal's structure and ground state.", "r²SCAN leaves the 4f electron of trivalent Ce at the Fermi level, which can make an insulator a metal. A partly filled 4f shell has several states in r²SCAN, and a calculation can end in one that is up to 0.1 eV per atom above the lowest."], "caution": "The crystal's structure or ground state is in some doubt; see the notes after the results.", "structure": {"cell": {"a": 8.516, "c": 23.52}, "sites": [["Rb", "9d", 0.5, 0, 0.5], ["Na", "3a", 0, 0, 0], ["Ce", "9e", 0.5, 0, 0], ["Se", "6c", 0, 0, 0.2664], ["Se", "18h", 0.1563, 0.8437, 0.6018]], "relaxed_in": "r²SCAN+rVV10", "starting_structure": "a calculated one from the Alexandria database"}, "values": {"sites": {"Rb": {"Vzz_1e21_V_per_m2": -4.09, "asymmetry": 0.77, "isotope": "87Rb", "quadrupole_coupling_size_MHz": 13.2, "highest_NQR_line_MHz": 7.23}, "Na": {"Vzz_1e21_V_per_m2": 0.33, "asymmetry": 0.0, "Vzz_axis": "along c", "isotope": "23Na", "quadrupole_coupling_size_MHz": 0.822, "highest_NQR_line_MHz": 0.411}, "Ce": {"Vzz_1e21_V_per_m2": 10.3, "asymmetry": 0.23}, "Se1": {"Vzz_1e21_V_per_m2": -0.197, "asymmetry": 0.0}, "Se2": {"Vzz_1e21_V_per_m2": -2.7, "asymmetry": 0.62}}}, "ground_state": {"method": "r²SCAN+rVV10", "program": "dft", "energy_above_hull_meV_per_atom": 73, "magnetic_order": "none"}, "notes_on_the_results": {"notes": ["The remaining notes are on the crystal's structure and ground state.", "At its size, the gap in r²SCAN+rVV10 is typically 20 to 40% too narrow, by our tests, and can be under half the real one.", "Its Ce comes out tetravalent, with no moment, which is doubtful in a compound without N, O, F or Cl: in our tests Ce was trivalent in all 30 such compounds that had a gap and a measured structure, though most of their formulas ask for that. So the real crystal, if it exists, may have moments on Ce, and then a narrower gap or none, whatever the method's usual error."]}, "run_times": {"this_property": ["r²SCAN+rVV10 single point with electric field gradients (15 atoms, 108 k-points): 1.7 min on 4 vCPUs (Intel Xeon)."]}}